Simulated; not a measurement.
{"film": "amorphous In–Ga–Zn oxide (In:Ga:Zn = 3:2:1)", "defect": "a doubly ionised oxygen vacancy", "series": "Oxygen vacancies in whole cells of amorphous In–Ga–Zn oxides, from film to film", "method": "Plane-wave PAW DFT in our DFT code, at the one k-point (¼, ¼, ¼) and at the film's own fixed lattice. r²SCAN found the structures, with the middle of a smooth cutoff at 330 eV in the searches and then at 540 eV. HSE06, DD-PBE0 and HISS are single points at those structures, at 510 eV. DD-PBE0 has 1/ε∞ = 0.267 of exact exchange, by the film's calculated ε∞, and HISS is a double range-separated hybrid. An even number of electrons was relaxed without spin, and then tested for a lower magnetic state in r²SCAN, but not in the hybrids. \"HSE06, relaxed\" has each structure converged again in HSE06. The search alone was at the k-point (½, ½, ½). A site is named by the metals about its O in the perfect film. A vacancy's site is the O's place that is left over when all O are matched to those by the least movement. The vacancy was relaxed at every O, and again with each near O halfway into it. Further starts came from a learned potential, which relaxed nine hard shakes at every O, and annealed the 16 lowest sites for 16 ps at up to 900 K. The neutral vacancy was relaxed at every O and about the lowest ionised forms, with metals drawn together, but had no anneal of its own, which may raise the level. A neutral form counts only if it keeps its electrons, though one that gives them to the conduction band may lie lower. A minimum or a hop wasn't kept if its atoms that move over 0.5 Å (16 or more, for a neutral form) form a chain across the cell, and so join their own images. A glass can relax for good when it's disturbed. So at low or limiting minima the defect was undone and the film relaxed, and any gain of over 0.05 eV was added back there, and at each minimum that is nearer to that film than to the first. That test can miss a gain, so a low site may still owe some of its depth to one. It can also find a gain that a form hadn't taken, which puts that form too high. A vacancy's O was put back in its own place and in other holes, 24 of them for the lowest sites. A minimum's chain across the cell was counted from the first film. But once the search had ended, up to two refused minima of charge +2 were tested further, if they lay over 0.05 eV under the lowest and had no chain as counted from a film that had relaxed for good. Each was kept if it stayed that low after more tests for a gain, and also after allowing for its change against plain vacancies in a cell four times as large. A gain that those tests found was also added back at any kept minimum that is nearer to its film than to every earlier one. The table's energies are r²SCAN single points at 540 eV on the search's structures. An O's lowest minimum may also be one that the search for hops came upon, and the low sites were searched hardest. The cell's lowest were relaxed again at 540 eV. A linear fit of ours, of the hybrids' energies to interatomic distances, then picked any further minima of charge +2 that a hybrid might put under the lowest, and up to three of those were converged too. One was passed over if it lay in another relaxed film, or if its own or a neighbour's undoing showed a gain in r²SCAN, or by that fit one of over half its depth in a hybrid. No value is the fit's. A formation energy has the Fermi level at the same method's conduction edge, with the atoms at rest, counts O from ½O₂ and H from ½H₂, and has Kumagai and Oba's correction for a charge's images, as the mean over the cell's converged structures at that charge. The level is the Fermi level at which the lowest forms that were found at the two charges tie, wherever they lie in the cell. It's counted from that edge, so one in the gap is negative. Lengths, charges and harmonic wavenumbers are r²SCAN's. In, Ga and Zn count as bonded to O within 2.65, 2.35 and 2.5 Å, and to H within 2.45, 2.2 and 2.25. A bond to O is broken or made if it passes that by 0.15 Å on both sides.", "film's_making": "The film is modelled by 8 cubic, periodic and stoichiometric cells of 174 atoms, with no surface and no hydrogen of their own. A learned potential cooled each from a melt, at 10 K/ps from 1,900 to 700 K, at no pressure. r²SCAN relaxed the cells to zero pressure, though a cube keeps a shear stress of about 1 GPa, and aged them: it put a vacancy (neutral, and +2) or a proton at each O, or a hydride beside each metal atom, relaxed, undid that and relaxed again, and kept any form that was over 0.04 eV lower with no O–O or metal–metal bond. A wider search can still find lower ones. A sputtered or ALD film isn't made so, and its structure may differ.", "known_errors": "In six cells of different compositions, r²SCAN's search for the ionised vacancy went on with more starts at every O, about 65% more hops and a longer anneal at 1,000 K, which lowered the lowest site in two, by 0.05 and 0.15 eV (2 and 10% of the long-range barrier). None of those cells was of lowered density. A minimum that is nearer to several relaxed films than to the first takes the greatest of their gains, which may be too much. At the search's own sites every method takes r²SCAN's gain, which the lowest has in about a third of the cells. Some of a site's depth in a hybrid may be a gain of the film's that r²SCAN lacks. The remaining tests were of defects at single sites in such films. Forms in five compositions were relaxed again in cells eight times as large, in r²SCAN at the lower cutoff and with no new search. Some bare vacancies then gave their electrons to the band, and fell by 0.4 to 1.5 eV (30% of r²SCAN's gap or more), so the small cell can hold forms that a film wouldn't. They were all three neutral ones whose filled level lay within 0.3 eV of the conduction edge, three of 13 from there to 0.7, and seven of nine at +1 within 0.6, but none of 13 deeper forms. With electrons kept at the defect, 39 levels moved by 0.05 eV (root mean square; 4% of that gap), and 81 formation energies by 0.06, but 20 others, in which more than five atoms move over 0.5 Å, by 0.18 (15%). At the same structures, 16 r²SCAN levels differed in VASP by 0.04 eV, and 40 formation energies by 0.07 (root mean squares; 3 and 5% of the gap). From each method's conduction edge, 29 levels lay on average 0.57 eV higher in r²SCAN than in the RPA with G₀W₀'s edge, and 0.40 higher in HSE06 (19 and 14% of G₀W₀'s gap). DD-PBE0's and HISS's differed from the RPA's by 2 and 5% of it (root mean squares), though their gaps are 17% wider.", "lab_check": "We found no measured thermodynamic level or formation energy of this defect in an amorphous film, so those and their trends with composition are unchecked. In crystalline ZnO, each method makes the vacancy deep, with no stable +1 charge, as is observed. Its filled level's depth there was 32% (1.0 eV) less than its absorption peak's energy in HSE06, which misses our bar of 0.8 eV, and 9 to 11% less in DD-PBE0 and HISS. With no bar set, 53 neutral vacancies' filled levels in amorphous InGaZnO₄ were compared with the mean optical depths of states in two sorts of transistor, which were put down to vacancies only by comparison with DFT. On average HSE06's were 17 and 31% too shallow, DD-PBE0's 36 and 13% too deep, and HISS's within 15%. HSE06's gap of amorphous InGaZnO₄ is 21% under measured ones, and DD-PBE0's and HISS's are 8 to 9% over.", "cell": {"name": "cell 8", "atoms": "In36 Ga24 Zn12 O102", "side_Å": 13.08, "film's_density_g/cm³": 6.15, "defects_per_cm³": "4e+20"}, "table_in_r²SCAN": {"columns": "the O that was taken out and its metals; after a plain relaxation, the O whose place is vacant, the furthest move of an atom in Å and the energy; and the energy of the lowest minimum that was found with the first O's place vacant. Energies are in eV, over the table's lowest.", "rows": ["72 In4 72 0.5 1.41 0.77", "73 Ga2Zn 73 0.5 2.64 2.64", "74 In3Ga 74 0.8 2.45 2.45", "75 InGa2 75 1.1 0.70 0.70", "76 InGa2 157 2.5 0.65 none", "77 In3Zn 77 2.1 1.15 1.15", "78 InGa2 94 2.6 0.24 none", "79 In3 79 0.8 2.20 2.20", "80 InGa2Zn 80 1.4 0.67 0.55", "81 In3Ga 81 0.9 1.16 1.16", "82 In3 82 1.0 0.75 0.68", "83 InZn2 83 1.0 1.52 1.32", "84 In2GaZn 84 1.3 0.25 0.00", "85 In4 85 1.4 1.13 1.08", "86 In3 86 0.4 1.47 1.47", "87 In2Ga2 87 1.3 2.86 2.86", "88 GaZn2 88 1.1 0.43 0.26", "89 In2Ga2 120 2.6 0.85 none", "90 In3 90 0.7 1.43 0.95", "91 InGa2 91 0.8 1.93 1.93", "92 InGaZn2 92 0.8 2.45 2.45", "93 InGa2 93 0.9 0.16 0.16", "94 Ga2Zn 94 1.1 0.38 0.01", "95 In3 95 0.4 1.90 1.90", "96 In2GaZn 96 1.4 0.96 0.87", "97 In2Ga2 97 1.1 1.56 1.56", "98 InGaZn 98 1.4 1.21 1.21", "99 InGa2 99 0.8 1.96 1.57", "100 In3Ga 100 1.1 2.25 1.94", "101 InGa2Zn 101 0.5 0.93 0.93", "102 In3Ga 102 1.2 0.11 0.11", "103 In4 103 0.4 2.10 2.10", "104 In3 104 1.0 1.13 0.58", "105 Ga2Zn 105 1.4 1.83 1.83", "106 InGaZn 106 1.2 1.35 1.35", "107 InGaZn2 107 1.2 1.57 1.57", "108 In2Ga 108 0.9 2.22 2.13", "109 In2GaZn 109 1.0 1.14 1.14", "110 InGa2 110 0.9 1.81 1.10", "111 In4 111 0.4 1.01 1.00", "112 In4 112 1.0 1.17 0.90", "113 In3Zn 113 0.7 1.18 1.18", "114 In2Ga 114 0.5 1.16 0.45", "115 InGaZn 115 0.7 0.85 0.38", "116 In3Ga 116 1.3 1.91 1.91", "117 InGaZn2 109 3.1 1.14 none", "118 GaZn2 118 0.9 0.92 0.69", "119 In2GaZn 119 1.0 1.78 1.78", "120 In3Ga 120 0.8 0.85 0.85", "121 Ga2Zn2 121 0.5 2.12 2.12", "122 In2Ga 122 1.0 1.60 1.60", "123 InGa2 123 1.1 0.37 0.28", "124 In2Ga 124 1.2 1.22 0.81", "125 In3Zn 125 0.8 1.12 1.12", "126 InGa2 126 2.0 1.31 1.30", "127 In3 127 0.5 1.55 1.20", "128 In4 128 1.4 1.61 1.31", "129 In3Zn 129 1.4 0.63 0.63", "130 InGaZn 130 0.9 0.59 0.05", "131 In2Zn 104 1.9 1.13 none", "132 In2Ga 132 1.0 1.39 1.39", "133 InGa2 93 1.5 1.16 1.49", "134 In2Ga 134 0.7 0.96 0.64", "135 In3Zn 135 1.0 1.32 1.32", "136 In2Ga 136 0.6 1.35 1.35", "137 Ga2Zn 137 1.2 1.89 1.89", "138 In2GaZn 138 1.0 1.00 1.00", "139 In2Ga 139 0.9 0.96 0.96", "140 InGa2 140 1.0 1.38 0.82", "141 GaZn3 141 0.7 2.15 2.15", "142 In2Zn 142 1.0 1.45 1.43", "143 In4 81 3.0 1.16 2.19", "144 In3Ga 144 0.7 2.62 2.62", "145 In2GaZn 145 1.4 2.10 1.91", "146 InGa2Zn 146 1.0 1.48 1.28", "147 In3Zn 147 0.5 2.11 2.11", "148 In2Ga2 120 1.7 0.85 0.89", "149 InGaZn2 149 1.0 2.04 2.04", "150 In3Ga 150 0.7 0.60 0.59", "151 InGa2 151 0.8 0.28 0.08", "152 In2Ga2 151 1.6 0.08 0.29", "153 In4 153 0.6 0.99 0.99", "154 Ga2Zn 154 1.1 1.15 1.12", "155 In3Zn 155 0.8 1.32 1.32", "156 In2GaZn 156 0.9 1.16 0.78", "157 In3 157 1.3 0.65 0.47", "158 In3Ga 158 0.9 1.78 1.78", "159 In4 159 0.4 1.01 0.63", "160 In3 160 0.4 1.04 1.04", "161 In2Ga 161 1.3 2.13 1.14", "162 In2Ga 162 1.3 0.01 0.01", "163 InGa2 163 0.8 2.72 1.95", "164 In2GaZn 164 1.6 1.49 1.49", "165 InGa2Zn 165 0.8 1.71 1.71", "166 In2Ga 166 0.7 1.12 1.08", "167 InGaZn 167 1.5 1.39 1.17", "168 Ga3 168 0.8 3.36 2.12", "170 In2GaZn 170 0.8 1.39 1.39", "171 In2Ga2 171 0.8 1.84 1.84", "172 In2Ga 172 1.5 1.08 1.08", "173 In2Ga 173 0.9 1.85 1.51"], "after_a_plain_relaxation": {"mean_eV": 1.34, "standard_deviation_eV": 0.65, "mean_by_metals_eV": {"InGaZn": "1.08 at 5 sites", "InGa2": "1.13 at 13 sites", "InGa2Zn": "1.20 at 4 sites", "In2GaZn": "1.25 at 9 sites", "In3Zn": "1.26 at 7 sites", "In4": "1.29 at 9 sites", "In2Ga": "1.31 at 13 sites", "In2Ga2": "1.34 at 6 sites", "In3": "1.35 at 9 sites", "In3Ga": "1.53 at 9 sites", "Ga2Zn": "1.58 at 5 sites", "InGaZn2": "1.80 at 4 sites"}}}, "O_whose_plain_relaxation_failed_or_spanned_the_cell": {"In2GaZn": 1}, "cell's_gap_eV": {"r²SCAN": 1.42, "HSE06": 2.54, "DD-PBE0": 3.39, "HISS": 3.45, "HSE06, relaxed": 2.6}, "lowest_at_charge_+2": [{"site": "O 84 (In2GaZn)", "its_metals_in_the_perfect_film_(and_how_many_O_each_has)": "Ga at 1.86 Å (4 O), In at 2.21 Å (6 O), In at 2.26 Å (6 O), Zn at 2.48 Å (5 O)", "film's_change": {"furthest_move": "Ga by 1.34 Å", "move_over_0.5_Å": "1 Ga, 1 In and 2 O", "bonds_broken": "2 In–O", "bonds_made": "2 In–O and 2 Ga–O"}, "atoms_within_3.5_Å_xyz": "O 1.66 0.97 -0.43; In -1.87 0.02 1.60; Zn 0.61 1.67 -1.80; In 1.40 1.49 1.57; O -1.88 1.87 0.63; O -0.20 0.63 2.68; O 0.60 -2.79 -0.22; O -1.78 -2.01 1.32; O -1.47 -1.76 -2.01; O -0.93 1.09 -2.70; Ga -0.11 -2.70 1.47; Ga -2.22 -0.07 -2.16; In 2.96 -0.50 -1.11; Ga 0.26 -2.43 -2.06; O 2.42 -0.28 2.14; O 1.54 -1.20 -2.64; O -3.26 0.10 -0.60", "formation_energy_eV": {"r²SCAN": 2.0, "HSE06": 2.15, "DD-PBE0": 2.93, "HISS": 3.28, "HSE06, relaxed": 2.21}}, {"site": "O 162 (In2Ga)", "its_metals_in_the_perfect_film_(and_how_many_O_each_has)": "Ga at 1.82 Å (4 O), In at 2.17 Å (6 O), In at 2.18 Å (6 O)", "film's_change": {"furthest_move": "Ga by 1.26 Å", "move_over_0.5_Å": "1 Ga, 3 O and 1 In", "bonds_broken": "1 In–O and 1 Ga–O", "bonds_made": "2 In–O and 1 Ga–O"}, "atoms_within_3.5_Å_xyz": "In 1.31 1.81 1.17; O 1.68 1.32 -1.52; O 2.51 0.15 0.87; In 0.12 0.44 -2.68; O -1.59 -0.77 -2.25; O -0.39 2.81 0.65; O 2.15 -1.58 -1.21; O -1.73 -1.36 1.96; O -1.29 1.84 -1.94; Ga 2.88 0.06 -0.93; Ga -0.70 -2.70 1.31; O 1.02 -2.32 1.90; O -0.87 -3.08 -0.50; Zn 2.47 -2.36 0.57; In -3.03 0.69 -1.52", "formation_energy_eV": {"r²SCAN": 2.01, "HSE06": 2.1, "DD-PBE0": 2.85, "HISS": 3.04, "HSE06, relaxed": 2.18}}, {"site": "O 94 (Ga2Zn)", "its_metals_in_the_perfect_film_(and_how_many_O_each_has)": "Ga at 1.82 Å (4 O), Zn at 1.89 Å (5 O), Ga at 1.99 Å (5 O)", "film's_change": {"furthest_move": "Zn by 1.75 Å", "move_over_0.5_Å": "2 Zn, 3 Ga, 4 O and 1 In", "bonds_broken": "2 In–O, 2 Ga–O and 3 Zn–O", "bonds_made": "3 In–O, 3 Ga–O and 2 Zn–O"}, "atoms_within_3.5_Å_xyz": "Zn 1.48 0.64 1.20; Ga 0.65 0.50 -2.17; O 2.08 0.56 -0.89; O -0.50 1.80 -1.53; O 0.77 -0.92 2.10; O -0.14 -1.18 -2.58; O -2.57 -0.96 -0.77; Ga 0.98 -2.54 1.24; O -0.63 -2.91 0.50; Ga -2.20 -1.94 0.77; O 1.41 2.60 0.74; Ga 0.01 3.22 -0.38; O 2.50 -2.22 0.24; Ga -1.90 -1.75 -2.28; O -2.37 -0.97 2.32; O -0.99 1.02 3.19", "formation_energy_eV": {"r²SCAN": 2.01, "HSE06": 2.23, "DD-PBE0": 2.99, "HISS": 3.26, "HSE06, relaxed": 2.3}}, {"site": "O 151 (InGa2)", "its_metals_in_the_perfect_film_(and_how_many_O_each_has)": "Ga at 1.85 Å (5 O), Ga at 1.86 Å (5 O), In at 2.09 Å (6 O)", "film's_change": {"furthest_move": "O by 1.49 Å", "move_over_0.5_Å": "7 O, 1 In and 2 Zn", "bonds_broken": "4 In–O and 2 Zn–O", "bonds_made": "1 Zn–O"}, "atoms_within_3.5_Å_xyz": "O -0.99 1.10 0.47; Ga -1.79 0.13 -0.90; O -0.92 -1.51 -1.06; Ga 0.67 1.87 0.71; In 0.25 -2.08 0.66; O 2.28 1.22 0.05; O 1.58 -1.07 1.93; O 1.97 -1.96 -0.70; O -3.32 -0.20 0.13; In 3.19 -0.68 0.64; Ga -0.26 -1.84 -2.81; O 0.95 2.14 2.48; O -2.04 0.45 -2.70; O -1.09 -2.30 2.33", "formation_energy_eV": {"r²SCAN": 2.12, "HSE06": 2.09, "DD-PBE0": 2.84, "HISS": 2.88, "HSE06, relaxed": 2.16}, "notes": ["The fit picked this site."]}], "lowest_at_charge_0,_from_222_starts": [{"site": "O 130 (InGaZn)", "trapped_electrons": {"of_the_highest_filled_level": "In with 4 O has 19% (and gains 0.63 e), In with 5 O has 18% (and gains 0.48 e)", "closest_of_those_metals": "In–In at 2.86 Å, against 3.51 in the perfect film"}, "film's_change": {"furthest_move": "O by 1.57 Å", "move_over_0.5_Å": "10 O, 3 Ga, 1 Zn and 2 In", "bonds_broken": "4 In–O, 4 Ga–O and 1 Zn–O", "bonds_made": "7 In–O, 3 Ga–O and 2 Zn–O"}, "atoms_within_3.5_Å_xyz": "O -1.09 -0.24 -1.45; Zn 1.77 0.58 0.30; O 0.67 2.10 0.07; O 1.30 -0.71 1.71; In -1.43 1.74 -0.68; Ga -0.34 -1.55 1.89; O 2.13 0.19 -1.63; O -1.52 -2.22 0.71; O -2.55 0.81 0.83; Ga -2.19 -1.56 -0.86; In 0.38 -0.06 -3.02; O -0.32 2.02 -2.62; O -0.87 -0.36 3.20", "formation_energy_eV": {"r²SCAN": 2.28, "HSE06": 2.08, "DD-PBE0": 2.12, "HISS": 2.52, "HSE06, relaxed": 2.07}}, {"site": "O 114 (In2Ga)", "trapped_electrons": {"of_the_highest_filled_level": "In with 3 O has 26% (and gains 0.73 e), In with 4 O has 12% (and gains 0.35 e)", "closest_of_those_metals": "In–In at 2.75 Å, against 3.10 in the perfect film"}, "film's_change": {"furthest_move": "Zn by 0.79 Å", "move_over_0.5_Å": "1 Zn and 2 O", "bonds_broken": "2 In–O and 1 Zn–O", "bonds_made": "2 In–O and 1 Zn–O"}, "atoms_within_3.5_Å_xyz": "In 1.09 1.43 -0.41; In -0.41 -0.17 -2.06; O 0.84 -0.01 2.31; Ga -0.98 -0.37 2.23; O -1.51 -1.80 1.10; O 0.80 -1.97 -1.50; Zn 0.07 -2.69 0.20; O -2.32 0.51 -1.45; O -1.82 1.26 1.96; O 1.33 2.59 1.24; O 1.92 -2.49 1.09; O -0.32 3.07 -1.28; Ga 2.34 -1.04 2.15; O 3.28 -0.22 0.71", "formation_energy_eV": {"r²SCAN": 2.53, "HSE06": 2.19, "DD-PBE0": 2.22, "HISS": 2.51, "HSE06, relaxed": 2.19}}], "level_(+2/0)_from_the_conduction_edge_eV": {"r²SCAN": 0.14, "HSE06": -0.01, "DD-PBE0": -0.36, "HISS": -0.18, "HSE06, relaxed": -0.04}, "methods_agree_on_its_sign": false, "notes": ["In the search, the defect was undone at 51 minima of charge +2, and the film gained under 0.05 eV at each.", "Of the minima that the fit picked, 1 was converged and kept; 1 was passed over for a likely gain of the film's, which wasn't added back."], "run_times": ["rough r²SCAN relaxations of a search, in our DFT code, 117 runs (173 to 174 atoms): 336 to 3,148 s each on 4 vCPUs (AMD EPYC, Intel Xeon).", "relaxations with a learned potential, and not DFT, 2 runs (173 atoms): 76 to 81 s each on one shared H100.", "anneals by molecular dynamics, and relaxations with a learned potential, and not DFT, 2 runs (173 atoms): 321 to 347 s each on one shared H100.", "r²SCAN single points at the search's sites, with the search for lower states, in our DFT code, 7 runs (173 atoms): 12 to 124 s each on one H100.", "rough r²SCAN relaxations of a search, in our DFT code, 7 runs (173 atoms): 263 to 779 s each on 8 vCPUs (AMD EPYC, Intel Xeon).", "r²SCAN relaxation and single point, in our DFT code, 11 runs (173 to 174 atoms): 188 to 694 s each on 8 vCPUs (AMD EPYC, Intel Xeon).", "single points in HSE06, DD-PBE0, HISS, with the search for lower states, in our DFT code, 20 runs (173 to 174 atoms): 40 to 71 s each on one H100.", "HSE06 relaxation and single point, in our DFT code, 11 runs (173 to 174 atoms): 23 to 42 s each on one H100.", "single points in r²SCAN, HSE06, DD-PBE0, HISS, with the search for lower states, in our DFT code (174 atoms): 135 s on one H100.", "single points in HSE06, with the search for lower states, in our DFT code (174 atoms): 41 s on one H100.", "the whole cell's rough r²SCAN force constants, by finite differences, in our DFT code, 19 runs (173 atoms): 143 to 207 s each on one H100.", "r²SCAN saddle search and single point, in our DFT code, 11 runs (173 atoms): 199 to 850 s each on 8 vCPUs (AMD EPYC, Intel Xeon).", "HSE06 saddle search and single point, in our DFT code, 8 runs (173 atoms): 30 to 40 s each on one H100.", "single points in HSE06, DD-PBE0, HISS, with the search for lower states, in our DFT code, 2 runs (173 atoms): 2,216 to 2,677 s each on 16 vCPUs (Intel Xeon).", "HSE06 saddle search and single point, in our DFT code, 2 runs (173 atoms): 2,212 to 2,332 s each on 16 vCPUs (Intel Xeon).", "the molecule O₂ in each method, in our DFT code (2 atoms): 291 s on 8 vCPUs (AMD EPYC)."]}